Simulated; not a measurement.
{"formula": "MgTa2O6", "space_group": "Pbcn", "property": "point defect", "of": {"defect": "Ta on Mg's site"}, "method": {"name": "HSE06 supercell at one k-point, with the atoms held where r²SCAN left them after a search in PBEsol, and corrected for its size", "program": "VASP 6.6.1, with our DFT code for the band gap and the permittivities, and pydefect 0.10.1 for the correction"}, "notes": ["Charges from +3 to −3 were calculated, in a supercell of 144 atoms whose images lie 11.4 Å apart. There, at one mean-value k-point, away from Γ, VASP relaxed 33 defect structures with PBEsol, and then, with r²SCAN, the best at each charge that the defect held. A relaxation stops, often at its first step in the second functional, once it is predicted to gain under 4 meV more in the first or 8 meV in the second, and that gain is counted. One that runs out of steps may have up to 50 meV left. The size correction (after Kumagai and Oba) uses a static permittivity of 12 to 24 by axis.", "Where Ta has a partly filled d or f shell, its levels are less sure, since its structures and spins come from semilocal functionals, and a hybrid too can misplace such a shell.", "Each charge's spin was chosen at a k-point that splits degenerate levels, and in PBEsol unless another came close there, so a higher one may be the true one. Only the nearest neighbours are listed, so longer bonds may be left out.", "The remaining notes are on the crystal's structure and ground state.", "In a wide-gap oxide of Ti, V, Nb, Ta, Mo or W, the gap in r²SCAN is typically 0 to 15% below the measured edge of absorption, by our tests."], "caution": "Some of these results are doubtful; see the notes after them.", "structure": {"cell": {"a": 14.19, "b": 5.713, "c": 5.038}, "sites": [["Mg", "4c", 0, 0.1606, 0.25], ["Ta", "8d", 0.1598, 0.3215, 0.7424], ["O", "8d", 0.0793, 0.1155, 0.5902], ["O", "8d", 0.0962, 0.3952, 0.0712], ["O", "8d", 0.2442, 0.3745, 0.4176]], "relaxed_in": "r²SCAN", "starting_structure": "a guess, made by putting other elements into another crystal's structure, and relaxing or resizing it with learned potentials"}, "values": {"host_band_gap_eV": 5.76, "stable_charges": [3, 2, 1, -2, -3], "transition_levels": [{"charges": "+3/+2", "above_valence_band_eV": 4.22, "below_conduction_band_eV": 1.54}, {"charges": "+2/+1", "above_valence_band_eV": 4.91, "below_conduction_band_eV": 0.85}, {"charges": "+1/-2", "above_valence_band_eV": 5.07, "below_conduction_band_eV": 0.69}, {"charges": "-2/-3", "above_valence_band_eV": 5.27, "below_conduction_band_eV": 0.49}]}, "ground_state": {"method": "r²SCAN", "program": "our DFT code", "energy_above_hull_meV_per_atom": 0, "magnetic_order": "none"}, "notes_on_the_results": {"notes": ["VASP then ran HSE06 on seven of the defect's structures and on the perfect cell, with the atoms held. Those are the states that were stable in r²SCAN or might become so, with any other spin that lay lowest in PBEsol but that neither of the two could hold, and the hybrid hasn't tested any other charge. The valence-band top is the perfect cell's highest level, moved by r²SCAN's step from its k-point to the true top, and the gap of 5.8 eV is HSE06's by our DFT code. These values leave out spin–orbit coupling, which narrows the ground state's gap by 0.03 eV.", "As the Fermi level rises through the gap, the defect's charge goes from +3 to +2, then +1, then −2, then −3. (+3/+2) lies 4.22 eV above the valence-band top and 1.54 eV below the conduction-band bottom. (+2/+1) lies 4.91 eV above the valence-band top and 0.85 eV below the conduction-band bottom. (+1/−2) lies 5.07 eV above the valence-band top and 0.69 eV below the conduction-band bottom. It takes more than one electron at once (negative U), and there the charge 0 lies 0.27 eV higher and −1 lies 0.19 eV higher. (−2/−3) lies 5.27 eV above the valence-band top and 0.49 eV below the conduction-band bottom.", "Counting from the valence-band top, the study from r²SCAN's energies, in the same gap, has (+3/+2) at 4.23 eV; (+2/+1) at 4.75 eV; (+1/0) at 5.08 eV; (0/−3) at 5.10 eV. Not all of that study's levels are settled.", "At a charge of +3, it has 6 O at 1.97 to 2.03 Å, where Mg had 6 O at 2.07 to 2.11 Å. At a charge of +2, with one unpaired electron and 68% of the atoms' spin on one Ta, it has 6 O at 2.01 to 2.06 Å, where Mg had 6 O at 2.07 to 2.11 Å. At a charge of +1, with two unpaired electrons and 51% of the atoms' spin on one Ta, it has 6 O at 2.02 to 2.08 Å, where Mg had 6 O at 2.07 to 2.11 Å. At a charge of −2, with one unpaired electron and 56% of the atoms' spin on one Ta, it has 6 O at 1.92 to 2.11 Å, where Mg had 6 O at 2.07 to 2.11 Å. At a charge of −3, with two unpaired electrons and 59% of the atoms' spin on four Ta, it has 6 O at 1.89 to 2.14 Å, where Mg had 6 O at 2.07 to 2.11 Å.", "At a charge of −1, HSE06 leaves a force of 0.9 eV/Å, net of any in the perfect cell, on an atom of a localised state that misses being stable by 0.19 eV, so that state might gain up to some tenths of an eV by relaxing.", "In the study in r²SCAN, the last electron at a charge of −3 is bound hardly more deeply, if at all, than one that traps itself in the perfect crystal, which gains 0.62 eV with its self-interaction avoided. So it may belong or pass to the host, and that charge may not be stable. In such a compound of Ta, HSE06's gap may be too wide as well as too narrow, and the levels' depths err with it."], "on_the_method": {"known_error": "This sort of defect wasn't checked systematically, but donors' levels deeper than 0.1 eV were 0.3 eV from measured ones on average, and anion vacancies' 0.5 eV."}}, "run_times": {"this_property": ["Our DFT code, r²SCAN single point (36 atoms, 24 k-points): 12 s on 4 vCPUs (Intel Xeon).", "Our DFT code, HSE06 single point with band energies (36 atoms, 18 k-points, bands at 2 k-points): 74 s on 16 vCPUs (AMD EPYC).", "Our DFT code, r²SCAN single point with band energies (36 atoms, 50 k-points, bands at 4 k-points): 5 s on 16 vCPUs (AMD EPYC).", "Our DFT code, r²SCAN DFPT Γ-point phonons, permittivity and Born charges with their ground state (36 atoms, 24 k-points, further k-points of its own for the field's response): 77 s on 16 vCPUs (AMD EPYC).", "pydefect, finite-size charge corrections, 43 runs: 2 to 3 s each on 4 vCPUs, summing to 87 s.", "Its runs, timed or not, include those on the perfect crystal, and the semilocal search for the defect's structures."]}}